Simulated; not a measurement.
{"formula": "La12Ni6O25", "space_group": "C222", "property": "magnetic moments under pressure", "method": {"name": "r²SCAN+U (U = 2.4 eV on Ni), from cells of slightly less and more volume with the shape and atoms relaxed, at 0 K", "program": "dft", "known_error": "In our tests of r²SCAN on three strongly magnetic metals, the net moment's fall with pressure was within 12% of the measured one in two of them, but three times too small in YFe₂, and in 29 crystals whose d ln m/d ln V was 1 or more, another meta-GGA found no magnetic order in half, and typically differed by a factor of two in the rest."}, "notes": ["The remaining notes are on the crystal's structure and ground state.", "r²SCAN+U can choose the wrong magnetic order, or give one to a crystal that really has none."], "caution": "The crystal's structure or ground state is in some doubt; see the notes after the results.", "values": {"log_moment_slope_with_log_volume": 0.27, "hydrostatic_bulk_modulus_GPa": 146}, "structure": {"cell": {"a": 5.522, "b": 38.131, "c": 5.446}, "sites": [["La", "8l", 0.2378, 0.1294, 0.7581], ["La", "8l", 0.2393, 0.2959, 0.251], ["La", "8l", 0.2487, 0.465, 0.7515], ["Ni", "4k", 0.25, 0.25, 0.7494], ["Ni", "8l", 0.2448, 0.4172, 0.2551], ["O", "2a", 0, 0, 0], ["O", "4g", 0, 0.0816, 0], ["O", "4g", 0, 0.2465, 0], ["O", "4g", 0, 0.4135, 0], ["O", "4h", 0, 0.084, 0.5], ["O", "4h", 0, 0.2462, 0.5], ["O", "4h", 0, 0.4059, 0.5], ["O", "8l", 0.1888, 0.4707, 0.3015], ["O", "8l", 0.2083, 0.1442, 0.2304], ["O", "8l", 0.2079, 0.3078, 0.7431]], "relaxed_in": "r²SCAN+U (U = 2.4 eV on Ni)", "starting_structure": "a calculated one from the Materials Project"}, "ground_state": {"method": "r²SCAN+U", "program": "dft", "energy_above_hull_meV_per_atom": 24, "magnetic_order": "ferrimagnetic", "kind_of_order_is_decided_in_this_method": false}, "notes_on_the_results": {"notes": ["With 2% less and more volume (steps of 0.02 in ln V), and the shape and atoms relaxed, in the same magnetic order, the pressure changes by +3.07 and −2.78 GPa, which is a bulk modulus of 146 GPa. Each 1% of volume changes a by 0.44%, b by 0.28% and c by 0.27%.", "The integral of the spin density's size, which is 0.25 μB per atom, changes by −0.51% when squeezed and by +0.56% when stretched, so d ln m/d ln V is 0.27. The net moment changes by +0.007 and −0.009 μB per formula unit.", "The remaining notes are on the crystal's structure and ground state.", "The crystal's relaxation began in space group P1 with 43 atoms in the primitive cell, and ended within 0.03 Å of the higher symmetry of space group C222.", "The magnetic order is undecided, since the lowest states are too close to rank with confidence.", "The ground state's Fermi level lies about 1.5 eV below a gap of about 0.7 eV, with 2 holes between them for every 43 atoms.", "The crystal comes out as a metal with its U, which suits insulators: a U favours moments, and an order of charges or orbitals that would open a gap can be missed."]}, "run_times": {"this_property": ["r²SCAN+U relaxation in a fixed cell, 4 runs (43 atoms, 168 k-points, spin-polarised): from 13 min (3 steps) to 18 min (6 steps) on 16 vCPUs (AMD EPYC), summing to 63 min.", "r²SCAN+U relaxation in a fixed cell, 7 runs (43 atoms, 168 k-points, spin-polarised): from 8.3 min (4 steps) to 13 min (7 steps) on 32 vCPUs (AMD EPYC), summing to 73 min.", "Together these used 56 vCPU-hours."]}}